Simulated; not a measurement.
{"series": "The resistivity of foreign atoms on the Re site of Al6Re", "what_changes": "the foreign element", "about": "These values are gathered from the members' own records, and the series may have further members that aren't given here. A pair of members is compared in the methods that have both. The methods disagree on it if two put it in opposite orders, each by more than any stated margin, and it's otherwise too close to tell if one is within that margin. Signs are counted likewise. A percentage is null where the mean size is within the margin. Agreement between methods doesn't show that they're right.", "quantities": [{"quantity": "the added resistivity in the dilute limit, in µΩ·cm per at.%, as a mean over directions", "methods_and_checks": ["The cold residual resistivity of a lone relaxed defect, by plane-wave PAW DFT, with no spin–orbit coupling. This method passed its lab check on elemental metals. The main method differed from the measured residual resistivities of 67 solutes and vacancies, in 12 elemental metals, by 30% on average, where our limit for passing is 35%. The 6 vacancies were off by a factor of 1.6 on average (5 too high), and the 12 solutes in cobalt by a factor of 1.6 on average (11 too low). The worst was a magnetic solute, too low by a factor of 4.9 in r²SCAN, but within a quarter in three other functionals. The main method differed from 6 less certain values, among them Ru's only two, by a factor of 2.3 on average. We found no measurement for Rh, Ir or a compound."], "members": [{"member": "C bound to a vacancy on the Re site", "note": "Defects add very much in this crystal, as they do in semimetals. The value is only the slope at vanishing concentration, with the pure, cold crystal's Fermi level. A whole at.% would shift and blur the bands, and may add far less, as it may at room temperature. A host atom has moved 0.82 Å from its site, so the name says only how the defect began, and the method is less reliable for it. Even the large cell's outer half moves by 0.05 Å (rms), where under 0.01 is usual, so the defect's resistivity and energy may depend on the cell.", "r²SCAN": 180.0, "PBEsol": 182.0, "RPBE": 189.0, "LAK": 183.0}, {"member": "N bound to a vacancy on the Re site", "note": "Defects add very much in this crystal, as they do in semimetals. The value is only the slope at vanishing concentration, with the pure, cold crystal's Fermi level. A whole at.% would shift and blur the bands, and may add far less, as it may at room temperature. Another form lies within 0.04 eV, and may be the real one.", "r²SCAN": 145.0, "PBEsol": 146.0, "RPBE": 151.0, "LAK": 148.0}, {"member": "O beside a vacancy on the Re site", "note": "Defects add very much in this crystal, as they do in semimetals. The value is only the slope at vanishing concentration, with the pure, cold crystal's Fermi level. A whole at.% would shift and blur the bands, and may add far less, as it may at room temperature. In r²SCAN it lies 0.3 eV above two separate defects, O between the sites and a vacancy on the Re site, so it's probably only metastable against parting into those.", "r²SCAN": 133.0, "PBEsol": 135.0, "RPBE": 142.0, "LAK": 136.0}, {"member": "Cl bound to a vacancy on the Re site", "note": "Defects add very much in this crystal, as they do in semimetals. The value is only the slope at vanishing concentration, with the pure, cold crystal's Fermi level. A whole at.% would shift and blur the bands, and may add far less, as it may at room temperature. Even the large cell's outer half moves by 0.04 Å (rms), where under 0.01 is usual, so the defect's resistivity and energy may depend on the cell.", "r²SCAN": 159.0, "PBEsol": 162.0, "RPBE": 168.0, "LAK": 162.0}], "agreement": {"margin": 0.1, "all methods": {"on_each_member's_sign": {"agree": 4, "disagree": 0}, "on_each_pair's_order": {"agree": 6, "disagree": 0}}, "PBEsol against r²SCAN": {"on_each_member's_sign": {"agree": 4, "disagree": 0}, "on_each_pair's_order": {"agree": 6, "disagree": 0}, "mean_difference": 2.0, "mean_absolute_difference_as_percent_of_the_mean_size": 1.3, "mean_absolute_difference_in_changes_between_members_as_percent_of_their_mean_size": 3.9}, "RPBE against r²SCAN": {"on_each_member's_sign": {"agree": 4, "disagree": 0}, "on_each_pair's_order": {"agree": 6, "disagree": 0}, "mean_difference": 8.25, "mean_absolute_difference_as_percent_of_the_mean_size": 5.3, "mean_absolute_difference_in_changes_between_members_as_percent_of_their_mean_size": 5.8}, "LAK against r²SCAN": {"on_each_member's_sign": {"agree": 4, "disagree": 0}, "on_each_pair's_order": {"agree": 6, "disagree": 0}, "mean_difference": 3.0, "mean_absolute_difference_as_percent_of_the_mean_size": 1.9, "mean_absolute_difference_in_changes_between_members_as_percent_of_their_mean_size": 0.0}}}]}